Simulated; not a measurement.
{"formula": "Au3SbS3", "space_group": "R3c", "property": "point defect", "of": {"defect": "N on S's site"}, "method": {"name": "HSE06 supercell at one k-point, with the atoms held where r²SCAN left them after a search in PBEsol, and corrected for its size", "program": "VASP 6.6.1, with our DFT code for the band gap and the permittivities, and pydefect 0.10.1 for the correction"}, "notes": ["Charges from +1 to −3 were calculated, in a supercell of 56 atoms whose images lie 11.0 Å apart. There, at one mean-value k-point, away from Γ, VASP relaxed 18 defect structures with PBEsol, and then, with r²SCAN, the best at each charge that the defect held. A relaxation stops, often at its first step in the second functional, once it is predicted to gain under 4 meV more in the first or 8 meV in the second, and that gain is counted. One that runs out of steps may have up to 50 meV left. The size correction (after Kumagai and Oba) uses a static permittivity of 11.7 to 12.6 by axis.", "Only the nearest neighbours are listed, so longer bonds may be left out.", "The remaining notes are on the crystal's structure and ground state.", "The gap in r²SCAN is typically 20 to 30% too narrow, by our tests."], "caution": "The crystal's structure or ground state is in some doubt; see the notes after the results.", "values": {"host_band_gap_eV": 2.01, "stable_charges": [0, -1], "transition_levels": [{"charges": "0/-1", "above_valence_band_eV": 0.83, "below_conduction_band_eV": 1.18}]}, "structure": {"cell": {"a": 10.952, "c": 9.267}, "sites": [["Au", "18b", 0.0628, 0.281, 0], ["Sb", "6a", 0, 0, 0.3147], ["S", "18b", 0.2102, 0.4445, 0.831]], "relaxed_in": "r²SCAN", "starting_structure": "a guess, made by putting other elements into another crystal's structure, and relaxing or resizing it with learned potentials"}, "ground_state": {"method": "r²SCAN", "program": "our DFT code", "energy_above_hull_meV_per_atom": 3, "magnetic_order": "none"}, "notes_on_the_results": {"notes": ["VASP then ran HSE06 on four of the defect's structures and on the perfect cell, with the atoms held. Those are the states that were stable in r²SCAN or might become so, and the hybrid hasn't tested any other charge. The valence-band top is the perfect cell's highest level, moved by r²SCAN's step from its k-point to the true top, and the gap of 2.0 eV is HSE06's by our DFT code. These values leave out spin–orbit coupling, which narrows the ground state's gap by 0.09 eV.", "As the Fermi level rises through the gap, the defect's charge goes from 0 to −1. (0/−1) lies 0.83 eV above the valence-band top and 1.18 eV below the conduction-band bottom. No positive state was found to be stable in the gap (though the crossing (+1/0) lies only 0.25 eV inside the valence band).", "Counting from the valence-band top, the study from r²SCAN's energies, in the same gap, has (0/−1) at 0.82 eV.", "At a charge of −1, it has 1 Sb at 2.00 Å and 2 Au at 2.05 Å, where S had 2 Au at 2.32 Å and 1 Sb at 2.53 Å, and lies 0.3 Å off the site. At a charge of 0, with one unpaired electron and 66% of the atoms' spin on one N, it has 2 Au at 2.02 Å and 1 Sb at 2.09 Å, where S had 2 Au at 2.32 Å and 1 Sb at 2.53 Å, and lies 0.4 Å off the site.", "The remaining notes are on the crystal's structure and ground state.", "Learned potentials relaxed some other structures of this formula and put them higher, and DFT didn't calculate them, so one may still be lower."], "on_the_method": {"known_error": "Only two deep acceptors' levels were checked, which were 0.06 and 0.13 eV deeper than measured."}}, "run_times": {"this_property": ["Our DFT code, r²SCAN single point (14 atoms, 54 k-points): 14 s on 4 vCPUs (Intel Xeon).", "Our DFT code, HSE06 single point with band energies (14 atoms, 54 k-points, bands at 4 k-points): 2.9 min on 16 vCPUs (Intel Xeon).", "Our DFT code, r²SCAN single point with band energies (14 atoms, 4×4×4 k-mesh, bands at 4 k-points): 12 s on 4 vCPUs (Intel Xeon).", "Our DFT code, r²SCAN DFPT Γ-point phonons, permittivity and Born charges with their ground state (14 atoms, 54 k-points, further k-points of its own for the field's response): 61 s on 16 vCPUs (AMD EPYC).", "pydefect, finite-size charge corrections, 21 runs: 1 to 3 s each on 4 vCPUs (AMD EPYC), summing to 52 s.", "Its runs, timed or not, include those on the perfect crystal, and the semilocal search for the defect's structures."]}}